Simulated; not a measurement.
{"formula": "Nb5Si2As", "space_group": "I4/mcm", "property": "relaxed structure and formation energy", "method": {"name": "r²SCAN", "program": "dft", "known_error": "On alloys and other crystals with few anions or none in our tests, it missed measured formation enthalpies by 0.05 eV per atom and volumes by 1.5% on average. Its competing phases and elements may have used any of our builds. Put on one zero, their energies agreed within 0.13 meV per atom in nine of ten, but about one magnetic run in fifty ended in another state."}, "notes": ["A learned potential took the relaxation's first steps, and DFT finished it. No distortion of lower symmetry was looked for, except any that an order of spins or orbitals brings, so the crystal may be unstable against one.", "The hull is built from a list of measured and predicted phases of these elements, in the same method. Most of those were relaxed by a learned potential and then loosely by DFT, which in a few left the potential's cell as it was.", "In our tests the cohesive energies of 22 transition metals missed by 0.4 eV per atom on average, and a compound carries its elements' errors in proportion.", "The states at the Fermi level are averaged over about 0.1 eV.", "A label such as Nb1 counts that element's sites, in the structure's order.", "The formation energy is relative to bcc Nb, diamond Si and black As (not its usual form).", "Our list of phases has no other structure of this formula, so none was compared."], "structure": {"cell": {"a": 6.603, "c": 11.906}, "sites": [["Nb", "4c", 0, 0, 0], ["Nb", "16l", 0.1647, 0.6647, 0.1476], ["Si", "8h", 0.3704, 0.8704, 0], ["As", "4a", 0, 0, 0.25]], "relaxed_in": "r²SCAN", "before_relaxation": {"source": "a calculated one from the Alexandria database", "space_group": "I4/mcm", "cell": {"a": 6.637, "c": 11.952}, "sites": [["Nb", "4c", 0, 0, 0], ["Nb", "16l", 0.1646, 0.6646, 0.1477], ["Si", "8h", 0.37, 0.87, 0], ["As", "4a", 0, 0, 0.25]]}}, "values": {"formation_energy_eV_per_atom": -0.715, "energy_above_hull_meV_per_atom": 3, "cohesive_energy_eV_per_atom": 6.26, "band_gap_eV": 0.0, "states_at_fermi_level_per_eV_per_atom": 0.5, "unenhanced_sommerfeld_coefficient_mJ_per_K2_per_mol_of_atoms": 1.18, "density_g_per_cm3": 7.62, "volume_Å3_per_atom": 16.22, "magnetic_order": "none", "dimensions_of_bonding": 3, "is_polar": false, "nearest_neighbours_Å": {"Si–Si": 2.42, "Nb–Si": 2.59, "Nb–As": 2.75}, "neighbours": {"Nb1": "4 Si at 2.59 Å, 2 As at 2.98 Å and 8 Nb at 3.03 Å", "Nb2": "3 Si (1 at 2.60 and 2 at 2.63 Å), 2 As at 2.75 Å and 11 Nb at 2.91 to 3.51 Å", "Si": "1 Si at 2.42 Å and 8 Nb (2 at 2.59, 2 at 2.60 and 4 at 2.63 Å)", "As": "10 Nb (8 at 2.75 and 2 at 2.98 Å)"}, "lowest_mixture_of_other_formulas": [{"formula": "Nb5Si3", "space_group": "I4/mcm", "share_of_atoms": 0.667, "formation_energy_eV_per_atom": -0.738, "structure_is_from": "the Materials Project"}, {"formula": "Nb2As", "space_group": "Pnnm", "share_of_atoms": 0.25, "formation_energy_eV_per_atom": -0.64, "structure_is_by_analogy": true}, {"formula": "NbAs", "space_group": "I4_1md", "share_of_atoms": 0.083, "formation_energy_eV_per_atom": -0.792, "structure_is_from": "the Materials Project"}], "energy_above_that_mixture_meV_per_atom": 3}, "notes_on_the_results": {"notes": ["The relaxed crystal is itself among the listed phases, one from Alexandria.", "No lower state came from starting with parallel spins."]}, "run_times": {"relaxation_and_ground_state": ["The learned potential PET-MAD, first guess at the structure, which DFT may not use (16 atoms): 15 s on 4 vCPUs (AMD EPYC).", "r²SCAN single point, 5 runs (16 atoms): from 8 s (32 k-points, spin-polarised) to 23 s (432 k-points) on 4 vCPUs, summing to 70 s.", "r²SCAN relaxation (16 atoms, 144 k-points, 6 steps): 16 s on 4 vCPUs (Intel Xeon 6975P-C).", "r²SCAN single point with band energies (16 atoms, 200 k-points, bands at 90 k-points): 75 s on 4 vCPUs (Intel Xeon Platinum 8175M).", "Together these used 12 vCPU-minutes."]}}